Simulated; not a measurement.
{"formula": "Ta5Mo4Ni", "space_group": "P4/mmm", "property": "Bader charges", "method": {"name": "r²SCAN, with Bader's analysis of the density", "program": "our DFT code", "known_error": "In our tests on over 100 crystals, our DFT code's and VASP's mean charges of an element differed by 0.01 e in the median, and by about 0.3 e at most, in perchlorates, where our DFT code's match a calculation with all the electrons."}, "notes": ["Sites are numbered by element in the order of the structure's list, and are given only where an element's atoms differ by 0.05 e or more.", "A Bader charge is not an oxidation state: in a salt it's usually smaller, and in an alloy it also counts how the atoms share the space.", "Our own script averages the atoms' charges, and gives any maximum of the density on a bond between two like atoms of a non-metal or metalloid to those atoms.", "Electrons between the atoms, as in an electride, count as an atom's unless the density has a maximum there.", "The values leave out spin–orbit coupling."], "caution": "The crystal's structure or ground state is in some doubt; see the notes after the results.", "structure": {"cell": {"a": 3.216, "c": 15.691}, "sites": [["Ta", "1a", 0, 0, 0], ["Ta", "2g", 0, 0, 0.2051], ["Ta", "2g", 0, 0, 0.4053], ["Mo", "2h", 0.5, 0.5, 0.1023], ["Mo", "2h", 0.5, 0.5, 0.3084], ["Ni", "1d", 0.5, 0.5, 0.5]], "relaxed_in": "r²SCAN", "starting_structure": "a calculated one from the Alexandria database"}, "values": {"mean_charges_e": {"Ta": 0.65, "Mo": -0.58, "Ni": -0.95}, "charges_of_unlike_sites_e": {"Ta1": 0.57, "Ta2": 0.59, "Ta3": 0.76}, "mean_basin_volumes_Å3": {"Ta": 15.4, "Mo": 17.6, "Ni": 14.9}}, "ground_state": {"method": "r²SCAN", "program": "our DFT code", "energy_above_hull_meV_per_atom": 41, "magnetic_order": "antiferromagnetic"}, "notes_on_the_results": {"notes": ["The remaining notes are on the crystal's structure and ground state.", "Only some starts reach its moments, and DFT often gives such a metal moments that the real one lacks, so this one's may not be real."]}, "run_times": {"this_property": ["Our DFT code, r²SCAN single point with Bader charges, 2 runs (20 atoms, 256 k-points, spin-polarised): 58 to 86 s each on 16 vCPUs (AMD EPYC)."]}}